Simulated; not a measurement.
{"formula": "RuPd3Pt4", "space_group": "I4/mmm", "property": "altermagnetism and spin splitting", "method": {"name": "r²SCAN", "program": "dft", "known_error": "Its classing of a given order agreed with a second analysis for all 137 antiferromagnets in our tests, so it is as sure as the calculated order and structure."}, "notes": ["In the calculated order, spins are opposed in half of the Ru–Ru pairs at 3.91 Å and in all at 5.52 Å. The real crystal's pattern can be another.", "The values leave out spin–orbit coupling.", "The remaining notes are on the crystal's structure and ground state.", "The magnetic orders were compared without spin–orbit coupling, which is strong on Ru, and can change which is lowest.", "r²SCAN can give a metal moments that are too large, or that the real one lacks, and can choose the wrong order."], "values": {"is_altermagnet": false, "largest_spin_moment_within_a_sphere_μB": 1.81}, "structure": {"cell": {"a": 3.906, "c": 15.735}, "sites": [["Ru", "2a", 0, 0, 0], ["Pd", "2b", 0, 0, 0.5], ["Pd", "4e", 0, 0, 0.2495], ["Pt", "8g", 0, 0.5, 0.1225]], "relaxed_in": "r²SCAN", "starting_structure": "a calculated one from the Alexandria database"}, "ground_state": {"method": "r²SCAN", "program": "dft", "energy_above_hull_meV_per_atom": 35, "magnetic_order": "antiferromagnetic"}, "notes_on_the_results": {"notes": ["It isn't an altermagnet, since a translation takes one spin's atoms to the other's, which makes the two spins' bands the same at every k-point. None of the orders that were searched is one."]}}